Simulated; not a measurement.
{"formula": "V5Co", "space_group": "Cmmm", "property": "magnetic ground state among collinear orders", "method": {"name": "r²SCAN", "program": "dft", "known_error": "On metals of V to Ni other than oxides and halides in our tests, it told rightly whether a magnet has a net moment or is an antiferromagnet in 82 of 96, made strong magnets' net moments 14% too large on average, and gave moments to 13 of 22 that have no magnetic order. Its competing phases and elements may have used one too. Put on one zero, their energies agreed within 0.13 meV per atom in nine of ten, but about one magnetic run in fifty ended in another state."}, "notes": ["The moments are spins alone, and a site's is that within a sphere whose radius is about 0.4 of its atom's shortest bond.", "A label such as V1 counts that element's sites, in the structure's order.", "The polarisation is averaged over about 0.1 eV.", "Moments that are too large can reverse the polarisation's sign, as they do in iron.", "r²SCAN puts the magnetic metals Cr, Fe and Co too low in energy beside many of their compounds, so one that has been made can seem unstable, most of all where that element is among its competing phases.", "In our tests r²SCAN made most magnetic metals' net moments too large, a few by over half. A weak moment can be several times too large, and even a large one may not be real."], "caution": "Some of these results are doubtful; see the notes after them.", "structure": {"cell": {"a": 2.953, "b": 12.288, "c": 4.201}, "sites": [["V", "2a", 0, 0, 0], ["V", "4i", 0, 0.3331, 0], ["V", "4j", 0, 0.1631, 0.5], ["Co", "2c", 0.5, 0, 0.5]], "relaxed_in": "r²SCAN", "starting_structure": "a calculated one from the Alexandria database"}, "values": {"magnetic_order": "ferrimagnetic", "kind_of_order_is_decided_in_this_method": true, "net_moment_μB_per_formula_unit": 0.24, "magnetisation_T": 0.037, "site_moments_μB": {"V1": 0.32, "V2": -0.17, "V3": -0.3, "Co": 1.2}, "spin_polarisation_at_fermi_level_percent": 27, "list_of_orders": [{"order": "parallel spins on Co with V3 opposed", "energy_meV_per_magnetic_atom": 0}, {"order": "spins opposed in none of the Co–Co pairs at 2.95 Å, none at 4.20 Å and all at 6.32 Å", "energy_meV_per_magnetic_atom": 38}, {"order": "spins opposed in none of the Co–Co pairs at 2.95 Å, all at 4.20 Å and none at 6.32 Å", "energy_meV_per_magnetic_atom": 42}, {"order": "spins opposed in none of the Co–Co pairs at 2.95 Å, all at 4.20 Å and all at 6.32 Å", "energy_meV_per_magnetic_atom": 55}, {"order": "spins opposed in all of the Co–Co pairs at 2.95 Å, all at 4.20 Å and half at 6.32 Å", "energy_meV_per_magnetic_atom": 88}]}, "ground_state": {"method": "r²SCAN", "program": "dft", "energy_above_hull_meV_per_atom": 22}, "notes_on_the_results": {"notes": ["By their coarse meshes of k-points, the list's energies can be several meV off.", "This is the lowest state found from 30 collinear starts. The list's distances and energies, per Co, are from rougher runs with fewer k-points, on the structure relaxed from parallel spins. With the two compared states relaxed and with the full k-points, the best other state whose large spins aren't parallel lies 30 meV per Co higher. The list leaves out the state without moments, which lies at +115."]}}